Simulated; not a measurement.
{"formula": "Sn2ICl3", "space_group": "C2/m", "property": "effective masses", "method": {"name": "r²SCAN+rVV10 without spin–orbit coupling or phonons, as the bare bands' conductivity masses, averaged over each edge's carriers at 300 K", "program": "The DFT code and BoltzTraP2 26.3.1", "known_error": "In our tests against HSE06 with spin–orbit coupling, r²SCAN's mean masses were 8% off for the electrons of 12 semiconductors and 13% off for the holes of nine, which were mostly too light."}, "notes": ["A carrier's mass is the harmonic mean over directions.", "The distance to the next band is the least at one k-point, among the states within 0.1 eV of the edge.", "Spin–orbit coupling on its heavy atoms can change the masses markedly.", "Coordinates of k are in the reciprocal axes of the conventional cell.", "The remaining notes are on the crystal's structure and ground state.", "The gap of a halide in r²SCAN+rVV10 is typically 25 to 35% too narrow, by our tests."], "caution": "The crystal's structure or ground state is in some doubt; see the notes after the results.", "structure": {"cell": {"a": 17.954, "b": 4.23, "c": 11.781, "beta": 117.15}, "sites": [["Sn", "4i", 0.1339, 0, 0.3958], ["Sn", "4i", 0.369, 0, 0.0903], ["I", "4i", 0.0856, 0, 0.7007], ["Cl", "4i", 0.2244, 0, 0.0913], ["Cl", "4i", 0.2818, 0, 0.4104], ["Cl", "4i", 0.4045, 0, 0.7728]], "relaxed_in": "r²SCAN+rVV10", "starting_structure": "a calculated one from the Alexandria database"}, "values": {"electron_mass_mₑ": 0.58, "electron_masses_by_direction_mₑ": {"along b": 0.38, "at 22° from [101]": 0.52, "at 4° from [10−1]": 1.6}, "electron_density_of_states_mass_mₑ": 0.66, "effective_density_of_conduction_states_at_300_K_per_cm3": 1.4e+19, "conduction_bottom_at": "zone-boundary point k = (1, 0, 0)", "distance_to_the_next_conduction_band_eV": 0.61, "hole_mass_mₑ": 2.9, "hole_masses_by_direction_mₑ": {"at 21° from the normal to the ab plane": 1.7, "along b": 4.4, "at 4° from [10−1]": 4.4}, "hole_density_of_states_mass_mₑ": 4.7, "effective_density_of_valence_states_at_300_K_per_cm3": 2.6e+20, "valence_top_at": "near k = (0.5, 0, −0.22)", "distance_to_the_next_valence_band_eV": 0.02}, "ground_state": {"method": "r²SCAN+rVV10", "program": "dft", "energy_above_hull_meV_per_atom": 61, "magnetic_order": "none"}, "notes_on_the_results": {"notes": ["The remaining notes are on the crystal's structure and ground state.", "The crystal's relaxation moved far from the starting structure."]}, "run_times": {"this_property": ["r²SCAN+rVV10 single point with band energies, 6 runs (12 atoms, 36 k-points): from 9 s (bands at 43 k-points) to 30 s (bands at 289 k-points) on 16 vCPUs (Intel Xeon), summing to 2.0 min.", "r²SCAN+rVV10 single point with band energies (12 atoms, 36 k-points, bands at 1 k-point): 12 s on 4 vCPUs (Intel Xeon).", "BoltzTraP2, band interpolation and Boltzmann transport (12 atoms, 5 bands, 660 irreducible k-points): 17 s on 4 vCPUs (AMD EPYC).", "Together these used 34 vCPU-minutes."]}}